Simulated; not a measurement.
{"formula": "SrZnNi2F8", "space_group": "Cmmm", "property": "band gap and magnetic moments under pressure", "method": {"name": "r²SCAN+U (U = 2.4 eV on Ni), from cells of slightly less and more volume with the shape and atoms relaxed, at 0 K", "program": "dft", "known_error": "In our tests of r²SCAN on nine mostly stiff crystals without moments, the gap's dE/d ln V was on average 1.0 eV from the measured one and its dE/dP 7 meV per GPa, though a soft crystal's error per GPa can be many times that, and those tests say nothing of a magnet's slopes."}, "notes": ["The remaining notes are on the crystal's structure and ground state.", "In our tests on five chlorides and bromides, the gap in r²SCAN with a U was up to 1.5 eV too narrow. We have tested no fluoride, whose gap may be several eV too narrow.", "r²SCAN+U can choose the wrong magnetic order, or give one to a crystal that really has none."], "caution": "Some of these results are doubtful; see the notes after them.", "values": {"gap_slope_with_pressure_meV_per_GPa": null, "gap_slope_with_log_volume_eV": null, "least_direct_gap_slope_with_log_volume_eV": null, "log_moment_slope_with_log_volume": null, "hydrostatic_bulk_modulus_GPa": null}, "structure": {"cell": {"a": 6.806, "b": 7.045, "c": 6.538}, "sites": [["Sr", "2a", 0, 0, 0], ["Zn", "2d", 0, 0, 0.5], ["Ni", "4l", 0, 0.5, 0.2647], ["F", "4i", 0, 0.332, 0], ["F", "4j", 0, 0.3057, 0.5], ["F", "8o", 0.21, 0, 0.2851]], "relaxed_in": "r²SCAN+U (U = 2.4 eV on Ni)", "starting_structure": "a calculated one from the Alexandria database"}, "ground_state": {"method": "r²SCAN+U", "program": "dft", "energy_above_hull_meV_per_atom": 87, "band_gap_eV": 5.08, "magnetic_order": "antiferromagnetic"}, "notes_on_the_results": {"notes": ["Under pressure the cell's shape doesn't follow smoothly, so the numbers that follow may be far off, and don't count as results. With 2% less and more volume (steps of 0.02 in ln V), and the shape and atoms relaxed, in the same magnetic order, the pressure changes by +1.02 and −1.87 GPa, which is a bulk modulus of 72.1 GPa. Each 1% of volume changes a by 0.35%, b by 0.48% and c by 0.17%. The r²SCAN+U gap changes by −5 meV when squeezed and by +9 meV when stretched, so dE/d ln V is 0.35 eV and dE/dP is −4.9 meV per GPa. The least direct gap changes by −2 meV when squeezed and by +9 meV when stretched, so its dE/d ln V is 0.26 eV and its dE/dP is −3.6 meV per GPa. The integral of the spin density's size, which is 0.33 μB per atom, changes by +0.01% when squeezed and by +0.03% when stretched, so d ln m/d ln V is 0.00.", "Its elastic constants didn't settle whether the structure is mechanically stable, and these results are for it with its symmetry kept."]}, "run_times": {"this_property": ["r²SCAN+U relaxation in a fixed cell, 9 runs (24 atoms, 120 k-points, spin-polarised): from 32 s (4 steps) to 46 s (7 steps) on 16 vCPUs, summing to 5.6 min.", "r²SCAN+U single point with band energies, 3 runs (24 atoms, 120 k-points, bands at 52 k-points, spin-polarised): 29 to 33 s each on 16 vCPUs (AMD EPYC), summing to 93 s.", "Together these used 1.9 vCPU-hours."]}}